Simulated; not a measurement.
{"formula": "Ta3Sb(PO4)6", "space_group": "R3", "property": "lattice thermal conductivity", "of": {"temperature_K": 300}, "method": {"name": "the phonons' Boltzmann equation with three-phonon, four-phonon and isotope scattering, and wave-like tunnelling between branches, on forces from r²SCAN", "program": "The DFT code, and phono3py 4.13, with our own scripts for the force constants, the four-phonon rates and the isotopes' scattering", "known_error": "In our test of r²SCAN near 300 K on 44 crystals that are bonded in three dimensions, it lay typically 13% above single crystals' measured values and 50% above polycrystals', and one in ten was off by a factor of 2. Our first tests had four-phonon rates from the quartic constants alone. With this record's method, on r²SCAN's or r²SCAN+rVV10's forces from the DFT code, 68 crystals' conductivities near 300 K lay a median of 12% above their measured values, and missed them by a factor of 1.3 on average. Most of those have no molecular ion."}, "notes": ["The crystal is taken as perfectly ordered, and any mixing of its elements on one kind of site, as in a solid solution, would usually lower the conductivity, and greatly if their masses differ widely.", "The conductivity is a mean over directions, for the perfect lattice as it is at 0 K, whether or not that survives to this temperature.", "The force constants were fitted to the forces in 92 randomly displaced supercells, with Born charges found by perturbation theory with r²SCAN.", "The strongest bonds set the cubic forces' share, which says little of a loosely held atom.", "The carriers' medians are weighted by the heat that each mode carries, and that of the free path needn't be the product of the other two. These medians follow whichever modes still carry the heat, so more scattering can raise them.", "Branches are counted from the lowest at each wavevector.", "The phonons' mesh has 225 wavevectors, and a listed mode's share of the heat is that of all its equivalent wavevectors together. The modes nearest Γ also stand for the longer waves that the mesh misses, so their shares, and those of the lowest frequencies, depend on the mesh.", "Tunnelling between branches is in the conductivity, and is left out of the shares of the heat and of the medians.", "An element's sites are numbered in the order in which the structure lists them.", "Wavevectors q are in the reciprocal axes of the conventional cell.", "The values leave out spin–orbit coupling.", "The remaining notes are on the crystal's structure and ground state.", "The gap in r²SCAN is typically 20 to 30% too narrow, by our tests."], "structure": {"cell": {"a": 8.726, "c": 22.379}, "sites": [["Ta", "3a", 0, 0, 0], ["Ta", "3a", 0, 0, 0.2175], ["Ta", "3a", 0, 0, 0.4986], ["Sb", "3a", 0, 0, 0.7191], ["P", "9b", 0.0006, 0.7153, 0.6074], ["P", "9b", 0.0235, 0.2802, 0.1077], ["O", "9b", 0.0204, 0.8249, 0.5507], ["O", "9b", 0.0458, 0.1951, 0.1646], ["O", "9b", 0.0753, 0.2074, 0.0529], ["O", "9b", 0.075, 0.494, 0.4365], ["O", "9b", 0.1501, 0.6848, 0.9294], ["O", "9b", 0.164, 0.4785, 0.1138], ["O", "9b", 0.1738, 0.7316, 0.3259], ["O", "9b", 0.1825, 0.729, 0.619]], "relaxed_in": "r²SCAN", "starting_structure": "a calculated one from the Materials Project"}, "values": {"conductivity_W_per_m_K": 1.0, "conductivity_by_axis_W_per_m_K": {"a": 1.0, "b": 1.0, "c": 1.1}, "isotopically_pure_conductivity_W_per_m_K": 1.0, "conductivity_in_100_nm_grains_W_per_m_K": 0.94, "frequency_below_which_heat_is_carried_in_100_nm_grains_cm-1": {"50%": 41, "90%": 200}, "percent_of_heat_by_the_lowest_three_branches_in_100_nm_grains": 69, "lattice_thermal_diffusivity_mm2_per_s": 0.55, "isochoric_heat_capacity_MJ_per_m3_K": 1.87, "heat_carriers": {"median_free_path_nm": null, "median_speed_km_per_s": 2.6, "median_lifetime_ps": null, "percent_of_heat_capacity_that_carries_half_the_heat": null}, "frequency_below_which_heat_is_carried_cm-1": {"50%": 38, "90%": 176}, "percent_of_heat_by_frequency_cm-1": {"0 to 50": 69, "50 to 100": 14, "100 to 150": 6, "150 to 200": 3, "200 to 250": 1, "250 to 300": 2, "300 to 350": 2, "over 350": 4}, "percent_of_heat_by_branch": {"1": 28, "2": 31, "3": 14, "4": 2, "5": 1, "6": 1, "7 to 102": 23}, "modes_that_carry_the_most_heat": [{"branch": 1, "at": "q = (1/5, 0, 0)", "equivalent_wavevectors": 6, "frequency_cm-1": 24, "speed_km_per_s": 3.4, "lifetime_ps": null, "percent_of_heat": null}, {"branch": 2, "at": "q = (1/5, 0, 0)", "equivalent_wavevectors": 6, "frequency_cm-1": 27, "speed_km_per_s": 3.4, "lifetime_ps": null, "percent_of_heat": null}, {"branch": 1, "at": "q = (1/5, 0, 1/3)", "equivalent_wavevectors": 6, "frequency_cm-1": 28, "speed_km_per_s": 3.3, "lifetime_ps": null, "percent_of_heat": null}, {"branch": 3, "at": "q = (1/5, 0, 0)", "equivalent_wavevectors": 6, "frequency_cm-1": 41, "speed_km_per_s": 4.2, "lifetime_ps": null, "percent_of_heat": null}, {"branch": 2, "at": "q = (0, 1/5, 1/3)", "equivalent_wavevectors": 6, "frequency_cm-1": 24, "speed_km_per_s": 2.5, "lifetime_ps": null, "percent_of_heat": null}, {"branch": 2, "at": "q = (1/5, 0, 1/3)", "equivalent_wavevectors": 6, "frequency_cm-1": 34, "speed_km_per_s": 3.2, "lifetime_ps": null, "percent_of_heat": null}, {"branch": 3, "at": "q = (0, 0, 1/3)", "equivalent_wavevectors": 2, "frequency_cm-1": 20, "speed_km_per_s": 4.0, "lifetime_ps": null, "percent_of_heat": null}, {"branch": 2, "at": "q = (0, 0, 1/3)", "equivalent_wavevectors": 2, "frequency_cm-1": 17, "speed_km_per_s": 3.4, "lifetime_ps": null, "percent_of_heat": null}], "heat_capacity_weighted_anharmonic_linewidth_percent_of_frequency": 3.5, "cubic_forces_at_classical_thermal_displacements_percent_of_harmonic": 13, "four_phonon_percent_of_heat_carrying_phonons_scattering": 11, "tunnelling_percent_of_conductivity": 43}, "ground_state": {"method": "r²SCAN", "program": "dft", "energy_above_hull_meV_per_atom": 0, "magnetic_order": "none"}, "notes_on_the_results": {"notes": ["The isotopes' scattering is by Tamura's formula, with each atom's density of modes from our own sum over 9,803 wavevectors, in place of phono3py's widths.", "The four-phonon rates are our own sum of the golden rule. Beside the quartic constants, their amplitude has the cubic ones in second order, which cancel much of the quartic term where stiff bonds swing.", "Resonances, which the three-phonon rates already count, are subtracted from the four-phonon ones, and a rate that then falls below zero is set to zero.", "The conductivity along c may not be converged, since the mesh of phonons has no more wavevectors along c than the coarser one that checks it.", "In a piezoelectric crystal single modes' lifetimes are sensitive to the dynamical quadrupoles, which are left out. So the listed modes have no lifetimes or shares of the heat, and only the speed is given for the carriers.", "The conductivity would be 7% higher without four-phonon scattering, and unchanged in the relaxation-time approximation.", "Our own correction for the longest sound waves, which phono3py's mesh samples poorly, gives 9% of the conductivity.", "The grains' walls are taken to scatter every phonon. The conductivity in grains includes 0.44 W/(m K) of tunnelling, which was calculated again with the walls' scattering added to the modes' widths.", "Tunnelling isn't calculated again for the mean values without four-phonon scattering and with one isotope of each element, but is held at 0.44 W/(m K).", "By the fitted force constants, the lowest optical mode at Γ is 71 cm⁻¹, with 78% of its kinetic energy on O (23% on O3 and 20% on O2) and 15% on Ta; and the lowest mode of the waves that double the cell, at q = (0, 1/2, 1), is 33 cm⁻¹, moving the atoms mostly perpendicular to c, with 45% of its kinetic energy on O (14% on O4), 37% on Ta (15% on Ta2 and 14% on Ta3) and 11% on P. Under 40 cm⁻¹ the fit can be off by tens of cm⁻¹, and can hide a weak instability. A mode can be low because its atoms are heavy, so these shares needn't show which atom is held most loosely.", "A separate calculation of its harmonic spectrum, by frozen waves, found no imaginary mode at its own wavevectors."]}, "run_times": {"this_property": ["Drawing of randomly displaced supercells: 4 s on 4 vCPUs (AMD EPYC).", "r²SCAN single point, 96 runs: from 5 s (102 atoms, 2 k-points) to 61 s (170 atoms, 4 k-points) on 16 vCPUs, summing to 39 min.", "r²SCAN DFPT permittivity and Born charges with their ground state (34 atoms, 3×3×3 k-mesh, further k-points of its own for the field's response): 50 s on 16 vCPUs (Intel Xeon).", "phono3py and our own script, phonon Boltzmann transport with three-phonon scattering and randomly sampled four-phonon processes, after a fit of force constants to given forces (34 atoms, 225 three-phonon q-points): 26 min on 16 vCPUs (AMD EPYC).", "Together these used 17 vCPU-hours."]}}